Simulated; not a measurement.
{"formula": "EuSnSbO6", "space_group": "P312", "property": "effective masses", "method": {"name": "r²SCAN without spin–orbit coupling or phonons, as the bare bands' conductivity masses, averaged over each edge's carriers at 300 K", "program": "The DFT code and BoltzTraP2 26.3.1"}, "notes": ["A carrier's mass is the harmonic mean over directions.", "The distance to the next band is the least at one k-point, among the states within 0.1 eV of the edge.", "The masses are averaged over magnetic domains.", "A density-of-states mass is that of one band with both spins which would hold as many carriers.", "Spin–orbit coupling on its heavy atoms can change the masses markedly.", "The moments are held in their order, which a real crystal may have lost at 300 K. Another order, even of nearly the same energy, can halve or double a heavy mass.", "Coordinates of k are in the reciprocal axes of the conventional cell.", "The remaining notes are on the crystal's structure and ground state.", "r²SCAN puts Eu's filled 4f levels too high, which narrows the gap of a compound of divalent Eu or closes it, and its volume can be 5% too small. It also binds trivalent Eu too weakly, by about 0.6 eV for each Eu atom beyond its usual error, in our test against measurement.", "Beside the open 4f shell of trivalent Ce, Eu or Yb, the gap in r²SCAN usually opens at the 4f levels, and was 4 to 8 times too narrow in our tests on five oxides.", "r²SCAN can choose the wrong magnetic order, or give one to a crystal that really has none."], "caution": "Some of these results are doubtful; see the notes after them.", "structure": {"cell": {"a": 5.314, "c": 4.981}, "sites": [["Eu", "1a", 0, 0, 0], ["Sn", "1d", "1/3", "2/3", 0.5], ["Sb", "1f", "2/3", "1/3", 0.5], ["O", "6l", 0.3659, 0.0105, 0.2788]], "relaxed_in": "r²SCAN", "starting_structure": "a calculated one, made by putting other elements into a structure from the Materials Project or the Crystallography Open Database and relaxing it with the learned potential PET-OMat"}, "values": {"electron_mass_mₑ": 8.8, "electron_masses_by_direction_mₑ": {"in the ab plane": 9.3, "along c": 7.8}, "electron_density_of_states_mass_mₑ": 7.6, "effective_density_of_conduction_states_at_300_K_per_cm3": 5.3e+20, "conduction_bottom_at": "near k = (0.17, 0.17, 0.28)", "distance_to_the_next_conduction_band_of_its_spin_eV": 3.21, "distance_to_the_conduction_bottom_of_the_other_spin_eV": 3.11, "hole_mass_mₑ": 5.0, "hole_masses_by_direction_mₑ": {"in the ab plane": 5.3, "along c": 4.6}, "hole_density_of_states_mass_mₑ": 5.5, "effective_density_of_valence_states_at_300_K_per_cm3": 3.3e+20, "valence_top_at": "near k = (0.66, −0.33, 0.34)", "distance_to_the_next_valence_band_of_its_spin_eV": 0.02, "distance_to_the_valence_top_of_the_other_spin_eV": 0.28}, "ground_state": {"method": "r²SCAN", "program": "dft", "energy_above_hull_meV_per_atom": 28, "magnetic_order": "ferromagnetic", "kind_of_order_is_decided_in_this_method": false}, "notes_on_the_results": {"notes": ["HSE06 puts the valence top near k = (0.25, 0, 0), so the holes' masses may differ from these.", "The gap of these bands, 0.55 eV, is well under HSE06's, 3.30, so their edges may be other states than the real ones, or have other shapes.", "The remaining notes are on the crystal's structure and ground state.", "Its Eu has a moment of about 6 μB, which marks it as trivalent, or nearly so. The real trivalent ion has no moment in its ground state, since its orbital moment, which is left out here, cancels its spin. r²SCAN also puts its one empty majority-spin 4f level at or just above the Fermi level, which closes any real gap or makes it far too narrow.", "The magnetic order is undecided, since the lowest states are too close to rank with confidence.", "A distortion to a lower symmetry strains the crystal by up to 0.6% and shifts atoms by up to 0.01 Å, which is averaged out in the structure that is given."], "on_the_method": {"known_error": "We have no test on magnets or on bands as narrow as its electrons' and holes', whose masses depend strongly on the functional, and whose real carriers often hop as small polarons."}}, "run_times": {"this_property": ["r²SCAN single point with band energies, 6 runs (9 atoms, 300 k-points, spin-polarised): from 22 s (bands at 2 k-points) to 70 s (bands at 320 k-points) on 16 vCPUs, summing to 3.6 min.", "BoltzTraP2, band interpolation and Boltzmann transport (9 atoms, 7 bands, 406 irreducible k-points): 9 s on 4 vCPUs (AMD EPYC).", "Together these used 58 vCPU-minutes."]}}